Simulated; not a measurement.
{"formula": "Sr2CdTcO6", "space_group": "P-1", "property": "orbital make-up of the electronic states", "method": {"name": "r²SCAN, with Löwdin's projections of the states", "program": "our DFT code", "known_error": "In our tests on 61 crystals, our DFT code and VASP agreed within 0.05 eV on a centre and 1 point on a share nine times in ten, but another choice of orbitals often changes a share by 10 to 60% of itself, and typically moves a centre by 0.1 eV, or by 0.3 for an early metal's d and 0.7 for a metal's p."}, "notes": ["Our DFT code projects the states on free atoms' orbitals, made orthogonal by Löwdin's method, and our own script averages over energy, so counts and shares are approximate.", "A shell's centre is the mean energy of the middle 80% of its filled states, over all its element's atoms, and its marks are the means around their 10% and 90% points. Its count includes its share of the bonds, so a formally empty shell has one too.", "What a shell has below the lowest energy that is counted, as in the 2s bands of N, O and F, is left out, so its count can be short.", "In our tests against measurement (in arXiv:1505.05245 and arXiv:2007.11150), r²SCAN put the d states of Zn and Cd 1.6 to 3.2 eV too high.", "Energies are from the Fermi level, and states are counted down to −12 eV, or −17 for Cd 4d. A shell may have gaps between its marks, so its centre is a mean and needn't be a level. Weight in a distant band can pull a mark far out, and the centre too.", "Densities of states are of both spins, and are converged to about 5%, except beside narrow peaks and in dips. Those at the Fermi level are averaged over about 0.1 eV, so beside a steep edge they take in its tail.", "The rest of the states lies in shells that aren't named, such as most elements' outer s, or in no orbital, as between the atoms. Most metals' empty p shells aren't projected on, so their neighbours' counts and shares take in part of that weight.", "The empty d shell of Sr is projected on for the shares, and not for the counts.", "The d shell of Sr is wide enough to take in part of the neighbours' states, so its weight at the Fermi level can be too high.", "The remaining notes are on the crystal's structure and ground state.", "Without a U, r²SCAN can turn an insulating oxide or halide with moments into a metal.", "r²SCAN can give a metal moments that are too large, or that the real one lacks, and can choose the wrong order."], "caution": "The crystal's structure or ground state is in some doubt; see the notes after the results.", "values": {"filled_shells": {"Cd 4d": {"electrons_per_atom": 9.9, "centre_eV": -7.94, "lower_mark_eV": -8.4, "upper_mark_eV": -5.7}, "Tc 4d": {"electrons_per_atom": 4.3, "centre_eV": -5.58, "lower_mark_eV": -7.1, "upper_mark_eV": -1.4}, "O 2p": {"electrons_per_atom": 5.1, "centre_eV": -3.58, "lower_mark_eV": -6.4, "upper_mark_eV": -1.9}}, "states_at_the_fermi_level_per_eV_per_atom": 0.15, "mean_states_per_eV_per_atom_in_ranges_from_the_fermi_level": {"−1.5 to 0 eV": 0.067, "−0.3 to 0 eV": 0.26, "0 to 0.3 eV": 0.35, "0 to 1.5 eV": 0.33}, "shares_at_the_fermi_level_percent": {"Tc 4d": 53, "O 2p": 39, "Sr 4d": 4, "the rest": 3}, "states_at_the_fermi_level_per_eV_per_atom_of_its_element": {"Sr 4d": 0.032, "Cd 4d": 0.004, "Tc 4d": 0.77, "O 2p": 0.094}}, "structure": {"cell": {"a": 5.705, "b": 5.713, "c": 5.781, "alpha": 119.05, "beta": 90.74, "gamma": 119.6}, "sites": [["Sr", "2i", 0.2496, 0.4886, 0.734], ["Cd", "1a", 0, 0, 0], ["Tc", "1f", 0.5, 0, 0.5], ["O", "2i", 0.213, 0.9949, 0.6761], ["O", "2i", 0.2867, 0.9231, 0.191], ["O", "2i", 0.3117, 0.5368, 0.3205]], "relaxed_in": "r²SCAN", "starting_structure": "a calculated one from the Alexandria database"}, "ground_state": {"method": "r²SCAN", "program": "our DFT code", "energy_above_hull_meV_per_atom": 23, "magnetic_order": "ferromagnetic", "kind_of_order_is_decided_in_this_method": false}, "notes_on_the_results": {"notes": ["Within 1.5 eV of the Fermi level the density of states, per eV and atom and averaged over about 0.1 eV, is highest (0.55) at +0.75 eV. It stays above half of that from +0.08 to +0.88 eV. Unaveraged, it is under 0.002, as in a gap or a very light band, from about −1.46 to −0.51 eV.", "The remaining notes are on the crystal's structure and ground state.", "The crystal's relaxation began in space group R-3 with 10 atoms in the primitive cell, and didn't keep that symmetry.", "The magnetic order is undecided, since the lowest states are too close to rank with confidence."]}, "run_times": {"this_property": ["Our DFT code, r²SCAN single point with density of states, 2 runs (20 atoms, 224 k-points, 1,372-point k-mesh for the density of states, spin-polarised): 7.5 to 10 min each on 16 vCPUs (Intel Xeon).", "Of these, the runs added for the analysis of the shells (methods run: r²SCAN) used 2.0 vCPU-hours.", "Of these, the runs added for the analysis of the Fermi level (methods run: r²SCAN) used 2.7 vCPU-hours.", "A calculation may also rest on runs that weren't added for it."]}}